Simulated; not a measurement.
{"formula": "GeS2", "space_group": "P4_2/nmc", "property": "one free layer's structure and bands, and the energy to peel it off the crystal", "method": {"name": "r²SCAN+rVV10, with HSE06 for the gap that is marked so", "program": "dft", "known_error": "In our tests its exfoliation energies lay within the wide scatter of measurements for three crystals and 35% under the one measurement for a fourth, the gaps of 11 monolayers were on average a fifth narrower than tunnelling spectra give on a substrate (which itself narrows them), and the ionisation energies of three dichalcogenides were within 0.15 eV of the usual values on a substrate, so that with the narrow gaps their affinities came out 0.4 to 0.6 eV too large, while wide-gap BN's ionisation energy was 1.5 eV too small. Those tests were all without HSE06."}, "notes": ["The layer's values leave out spin–orbit coupling.", "The shortest contact between the crystal's layers is S–S.", "The layer was relaxed with about 14 Å of vacuum between its images, keeping its symmetry, and wasn't tested for distortions or unstable vibrations. Its cell is converged to about 0.3% by its stress, with any steps made between relaxations in fixed cells.", "The space group and the ground state are the bulk crystal's, as are the sizes of the errors in the later notes, though their warnings about the method hold for the layer too.", "The remaining notes are on the crystal's structure and ground state.", "A real form can lie above another if it is made at high pressure or temperature. DFT can also misrank two forms, as r²SCAN puts rutile above anatase, and hcp Co above bcc.", "The gap in r²SCAN+rVV10 is typically 20 to 30% too narrow, by our tests."], "caution": "Some of these results are doubtful; see the notes after them.", "structure": {"free_layer": {"layer_group_in_its_standard_setting": "p-4m2", "cell": {"a": 3.465, "b": 3.465, "gamma": 90.0}, "columns": ["element", "x", "y", "height_Å"], "atoms": [["Ge", 0.0, 0.0, 0.0], ["S", 0.5, 0.0, -1.409], ["S", 0.0, 0.5, 1.409]], "relaxed_in": "r²SCAN+rVV10"}, "bulk_crystal": {"origin_choice": 2, "cell": {"a": 3.476, "c": 11.007}, "sites": [["Ge", "2a", 0.75, 0.25, 0.75], ["S", "4d", 0.25, 0.25, 0.1221]], "relaxed_in": "r²SCAN+rVV10", "starting_structure": "a calculated one from the Materials Project"}}, "values": {"exfoliation_energy_meV_per_Å2": 17.6, "exfoliation_energy_meV_per_atom": 71, "layer_band_gap_eV": 1.89, "layer_gap_is_direct": false, "layer_least_direct_gap_eV": 2.1, "layer_valence_top_at": "X", "layer_conduction_bottom_at": "Γ", "layer_band_gap_hse06_eV": 2.65, "layer_ionisation_energy_eV": 5.91, "layer_electron_affinity_eV": 4.02, "layer_magnetic_order": "none", "layer_thickness_between_outermost_nuclei_Å": 2.82, "layer_strain_when_freed_percent": -0.3, "layer_spacing_in_the_crystal_Å": 5.5, "shortest_contact_between_layers_Å": 3.64}, "ground_state": {"method": "r²SCAN+rVV10", "program": "dft", "energy_above_hull_meV_per_atom": 26, "magnetic_order": "none"}, "notes_on_the_results": {"notes": ["Where the edges lie is less sure than the gap, since other valleys may come close.", "In HSE06, by the DFT code, at the same positions and without spin–orbit coupling, the layer's gap is 2.65 eV, indirect by 0.25 eV. The crystal's gap in HSE06 is 2.26 eV.", "The remaining notes are on the crystal's structure and ground state.", "The crystal lies 26 meV per atom above another structure of this formula, a measured one (COD 1528803) in space group I-42d, whose strongest bonds, judged by their lengths, form a three-dimensional network."]}, "run_times": {"this_property": ["r²SCAN+rVV10 single point, 5 runs: from 3 s to 11 s (both of those: 6 atoms, 147 k-points) on 4 vCPUs, summing to 28 s.", "r²SCAN+rVV10 relaxation in a fixed cell, 3 runs (3 atoms, 49 k-points, cell with vacuum, 3 steps): 7 to 20 s each on 4 vCPUs, summing to 35 s.", "r²SCAN+rVV10 single point with band energies, 2 runs (3 atoms, 49 k-points, cell with vacuum): 6 s (bands at 45 k-points) and 10 s (bands at 9 k-points) on 4 vCPUs.", "HSE06 single point with band energies, 2 runs: 24 s (6 atoms, 98 k-points, bands at 4 k-points) and 31 s (3 atoms, 50 k-points, bands at 3 k-points) on 16 vCPUs.", "Together these used 20 vCPU-minutes."]}}